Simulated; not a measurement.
{"formula": "LuFe2O4", "space_group": "P2/c", "property": "relaxed structure and ground state", "method": {"name": "PBE0", "program": "dft", "in_general": "The crystal is relaxed with density functional theory in a plane-wave PAW code, using PBE0, a hybrid functional with a quarter of exact exchange, with spin. DFT starts from a learned potential's guess (PET-MAD or PET-OMat) where that lies near the starting structure, and from the starting structure too where the guess goes far. A few collinear magnetic orders are tried wherever a moment survives, and the relaxation keeps the starting symmetry unless such an order lowers it. All this is at 0 K, for perfectly ordered crystals, without zero-point energy, spin–orbit coupling, a Hubbard U or long-range dispersion forces. Here r²SCAN relaxes each crystal first and searches its magnetic orders. PBE0 then relaxes it again on a coarser k-mesh, and its energy is corrected to the usual mesh by the change that r²SCAN shows between the two. In HSE06, where we tested it, that leaves an error of about 2 meV per atom in an insulator, and up to 20 in a metal. Where both functionals give a crystal no moments and a gap of over 0.15 eV, and r²SCAN shows that the coarser mesh displaces its structure, that is corrected in the same way."}, "values": {"volume_Å3_per_atom": 12.13, "density_g_per_cm3": 6.86, "formation_energy_eV_per_atom": -2.371, "band_gap_eV": 2.1, "least_direct_gap_eV": 2.12, "magnetic_order": "antiferromagnetic", "net_spin_moment_μB_per_formula_unit": 0.0, "largest_atomic_spin_moment_μB": 3.69}, "structure": {"cell": {"a": 8.547, "b": 3.484, "c": 5.874, "beta": 103.84}, "sites": [["Lu", "2e", 0, 0.2504, 0.25], ["Fe", "4g", 0.3634, 0.248, 0.0552], ["O", "4g", 0.1256, 0.2494, 0.9582], ["O", "4g", 0.3833, 0.2543, 0.3991]], "relaxed_in": "PBE0", "starting_structure": "a calculated one from the Materials Project", "before_relaxation": {"space_group": "R-3m", "cell": {"a": 3.471, "c": 25.368}, "sites": [["Lu", "3a", 0, 0, 0], ["Fe", "6c", 0, 0, 0.2143], ["O", "6c", 0, 0, 0.1284], ["O", "6c", 0, 0, 0.293]]}}, "notes_on_the_results": {"notes": ["Relaxed LuFe₂O₄: space group P2/c, which is within 0.1 Å of space group C2/m, 14 atoms in the primitive cell, 12.13 Å³ per atom, 6.86 g/cm³", "The crystal began in space group R-3m with 7 atoms in the primitive cell, and lost some of that symmetry.", "Neighbours: Lu has 6 O (2 at 2.23 and 4 at 2.25 Å) [LuO₆ octahedron, angles 78 to 102°]. Fe has 5 O at 1.98 to 2.12 Å [FeO₅ trigonal bipyramid]. O1 has 1 Fe at 1.98 Å and 3 Lu (1 at 2.23 and 2 at 2.25 Å). O2 has 4 Fe (2 at 1.99, 1 at 2.00 and 1 at 2.12 Å). The shortest Fe–Fe distance is 2.85 Å, Lu–Lu 3.41 Å and Lu–Fe 3.56 Å.", "Formation energy: −2.371 eV per atom, from hcp Lu (space group P6_3/mmc, ferromagnetic in the lowest state that our search found in PBE0, unlike the real metal), ferromagnetic bcc Fe (space group Im-3m) and O₂ molecules.", "Magnetism: undecided, since the states that were compared may fill their orbitals differently. The results here are for the one that ends lowest, which is antiferromagnetic, with no net moment. That doubt is from r²SCAN's search. Spins are parallel out to 3.10 Å, and opposed in all of the Fe–Fe pairs at 3.11 Å and in half at 3.41 Å. The moments within atomic spheres, whose radii are about 0.4 of each atom's shortest bond and so grow with it, are Fe ±3.69, O2 ±0.14, O1 ±0.08 μB. r²SCAN searched the magnetic orders from 11 collinear starts, and its best with opposed spins was then relaxed in PBE0, as were parallel spins. In PBE0 it lies 81 meV per Fe below them, give or take 70 on these k-meshes. Only one of the two has a gap, so they may differ in the state of their orbitals and not just in the coupling of their spins. So that difference isn't given as the energy between orders.", "r²SCAN had relaxed the crystal to 12.04 Å³ per atom.", "Band gap (PBE0): 2.10 eV, indirect. The least direct gap is 2.12 eV. That is in the zone of the magnetic cell, which is twice as large as the crystal's primitive cell and folds its bands. On this structure r²SCAN's gap is 0.48 eV, and its least direct gap is 0.51 eV."]}, "run_times": {"this_calculation": ["r²SCAN single point, 10 runs: from 5 s (7 atoms, 121 k-points, spin-polarised) to 26 s (7 atoms, 1,058 k-points, spin-polarised) on 4 vCPUs, summing to 1.9 min.", "r²SCAN single point, 13 runs (spin-polarised): from 4 s (14 atoms, 196 k-points, light settings) to 60 s (28 atoms, 392 k-points) on 16 vCPUs, summing to 3.2 min.", "r²SCAN relaxation, 4 runs (spin-polarised): from 14 s (7 atoms, 578 k-points, 6 steps) to 21 s (14 atoms, 240 k-points, 6 steps) on 16 vCPUs, summing to 72 s.", "r²SCAN single point, 2 runs (spin-polarised, light settings): 38 s (7 atoms, 338 k-points) and 50 s (14 atoms, 169 k-points) on 4 vCPUs.", "PBE0 single point (28 atoms, 32 k-points, spin-polarised): 61 s on 32 vCPUs (AMD EPYC).", "PBE0 single point (28 atoms, 30 k-points, spin-polarised): 45 s on 16 vCPUs (AMD EPYC).", "PBEsol+U single point, 4 runs (spin-polarised): from 5 s to 9 s (both of those: 7 atoms, 49 k-points) on 4 vCPUs, summing to 31 s.", "PBE0 single point (28 atoms, 32 k-points, spin-polarised): 20 min on 32 vCPUs (Intel Xeon).", "PBE0 single point, 2 runs (7 atoms, 128 k-points, spin-polarised): 45 s to 2.8 min each on 16 vCPUs.", "PBEsol+U single point (7 atoms, 49 k-points, spin-polarised): 4 s on 4 vCPUs (AMD EPYC).", "PBEsol+U search for the lowest filling of the orbitals (7 atoms, 49 k-points, spin-polarised, light settings): 47 s on 4 vCPUs (Intel Xeon).", "PBE0 relaxation (28 atoms, 32 k-points, spin-polarised, 6 steps): 2.2 min on 32 vCPUs (AMD EPYC).", "PBE0 relaxation (7 atoms, 128 k-points, spin-polarised, 6 steps): 11 min on 16 vCPUs (AMD EPYC).", "r²SCAN single point with band energies, 2 runs (28 atoms, 120 k-points, spin-polarised): 26 s (bands at 67 k-points) and 37 s (bands at 115 k-points) on 16 vCPUs (AMD EPYC).", "PBE0 single point with band energies (28 atoms, 30 k-points, bands at 3 k-points, spin-polarised): 1.8 min on 16 vCPUs (AMD EPYC).", "Together these used 19 vCPU-hours."]}}